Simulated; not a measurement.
{"layers_of": "CH", "formula": "CH", "series": "Only the coverage changes.", "face": "TiSi(210)", "about": "Part of a network of reactions for the thermal atomic layer deposition of TiSi on itself. The slab was cut from the crystal at rev-vdW-DF2's lattice (a = 6.520, b = 3.632, c = 4.994 Å), and is 8.2 Å thick, with its lowest 56% of atoms held and Si outermost. In rev-vdW-DF2 it had the lowest surface energy of 38 endings of 9 low-index faces that aren't polar, each in its smallest cell, at chemical potentials midway between those of the film's equilibria with its two neighbouring solids. In rev-vdW-DF2's tests of this slab with Cl, CO and an adatom, a finer k-mesh than the energies' moved an energy of adsorption by up to 0.005 eV (0.3%), a wider cell (where the site was the same) by 0.006 eV (0.4%), and more held layers by 0.03 eV (1.6%), where the percentages are of those energies' mean size.", "method": "Plane-wave PAW DFT in our DFT code. rev-vdW-DF2 made the structures and vibrations, from starts that learned potentials proposed, and r²SCAN+rVV10, optB88-vdW and RPBE are single points on those structures. optB88-vdW is close kin to rev-vdW-DF2, so their agreement shows little. RPBE has no dispersion, so it binds large fragments too weakly, to the slab and to each other. A star marks what is adsorbed. Energies are electronic, with no zero-point energy unless they say so. PET-MAD ran with D3 dispersion. The slab is Ti32Si32, with its lowest 36 atoms held, in a cell of 0.97 nm² by 22.5 Å, with a dipole correction. Its k-mesh is 2×2 shifted for structures and 3×3 shifted for energies, which are extrapolated from a Gaussian smearing of 0.2 eV. Each energy had a search for lower electronic states. rev-vdW-DF2's also tested for a magnet, and the other methods have spin only where it found one. Each layer is the lowest that was found with every copy whole and touching the slab, and with no atom of the slab over about 1.8 Å from its site. It has to repeat with the cell, so an order that doesn't fit is missed. Copies may not come within bonding distance, of about 1.25 single bonds, except by metal, Si or B atoms, or as bare P. Nothing here tests a layer against breaking up, or against a compound of the film.", "known_errors": ["Against 9 binding energies of H, O and small molecules on Ru, Rh and Ir, derived from measurements, the mean absolute error was 0.33 eV (29% of the mean size) in rev-vdW-DF2, 0.49 (43%) in r²SCAN+rVV10, 0.33 (29%) in optB88-vdW and 0.29 (25%) in RPBE. In rev-vdW-DF2, all of them were too strong. RPBE's error is mostly that of NH₃ and two alkanes, which it binds too weakly or not at all. In rev-vdW-DF2, 7 differences between them of over 0.2 eV (0.61 on average) were 25% off, and 100% had the right sign. So rev-vdW-DF2 missed our pass mark (0.2 eV and 25%, with differences under 50% off and 85% right in sign). Trends between faces are barely tested. No measured case had a halogen, a precursor or a large ligand, or was on Mo or a compound.", "Against the 7 densest layers seen in vacuum on Ru and Rh, the mean absolute error was 0.10 of a layer (17% of the mean size) in rev-vdW-DF2, 0.14 (23%) in r²SCAN+rVV10, 0.10 (17%) in optB88-vdW and 0.08 (14%) in RPBE. Ours end where one more molecule binds by under 30 kT, partly at assumed temperatures, and Cl's and Br's were 56% and 31% too dense in rev-vdW-DF2, though slow sticking may limit the measured ones. Against 2 measured falls of binding with coverage on Ru, the mean absolute error was 0.18 eV (41% of the mean size) in rev-vdW-DF2, 0.15 (34%) in r²SCAN+rVV10, 0.18 (40%) in optB88-vdW and 0.07 (16%) in RPBE. So rev-vdW-DF2 met our pass mark (20% in the layers, and 0.2 eV and 50% in the falls). No measured case was of a large ligand, or on Mo or a compound.", "For 42 random fragments and faces, a search twice as long from another seed differed by 0.010 eV a copy on average over 216 counts (4% of their mean change with coverage), and 0.24 at worst, where no atom of the slab had moved by over 0.8 Å. Where one had, it was 0.037 eV a copy on average over 69 counts (11% of their mean change with coverage), and 0.23 at worst.", "In 54 random cases with no spin in the narrower cells, VASP's r²SCAN+rVV10 gave the changes in a copy's mean energy with coverage within 0.011 eV of this program's on average (2.4% of their mean size), and 0.05 eV at worst."], "search": "At each count the learned potential PET-MAD began 64 to 96 relaxations, of ordered and random arrangements and of changes to the lowest. Another learned potential also ranked the lowest, with short anneals. DFT relaxed up to 4 of each count, and a lower one may exist.", "reaction": "CH4(g) → CH* + 1.5 H2(g)", "how_to_read": "A further copy's energy is the mean for those added since the row before. Structures have z from the clean slab's highest atom. Distances between copies leave out H. Only the last listed copy vibrates, with everything else still, and it needn't be a typical one.", "clean_face_in_rev-vdW-DF2": {"sides_Å": [[10.96, 0.0], [-4.55, 8.89]], "repeats_of_its_smallest_cell": 2, "work_function_eV": 4.59, "highest_atoms_Å": "Si 6.18 3.92 -0.66; Si 3.90 8.36 -0.66; Si 1.31 2.72 -0.66; Si -0.97 7.17 -0.66; Ti 3.59 3.91 -0.83; Ti 1.31 8.36 -0.83; Ti -0.22 0.63 -0.83; Ti -2.49 5.07 -0.83; Ti 5.59 6.35 -0.42; Ti 7.86 1.90 -0.42; Ti 0.66 5.27 -0.41; Ti 2.94 0.82 -0.42; Si 2.96 6.28 0.00; Si 5.24 1.83 0.00; Si -0.94 3.18 0.00; Si -3.21 7.63 0.00"}, "layers": [{"copies": 1, "per_nm²": 1.0, "each_further_copy_eV": {"rev-vdW-DF2": 1.19, "r²SCAN+rVV10": 1.28, "optB88-vdW": 1.17, "RPBE": 1.6, "range": "0.43 eV, 33% of their mean size (0.11 eV without RPBE)", "signs": "agree"}, "in_rev-vdW-DF2": {"copies_by_their_bonds": {"C to 1 Si and 2 Ti": 1}, "bonds_to_the_slab_Å": {"C–Si": "1.88", "C–Ti": "2.02 to 2.14"}, "mean_bader_charge_e": -1.43, "work_function_eV": 4.55, "largest_move_of_a_slab_atom_Å": 0.15, "the_last_copy's_wavenumbers_cm-1": "317 408 443 555 706 3011", "structure_Å": "C 4.99 10.51 0.75; H 5.14 10.15 1.78"}}, {"copies": 4, "per_nm²": 4.1, "each_further_copy_eV": {"rev-vdW-DF2": 1.27, "r²SCAN+rVV10": 1.37, "optB88-vdW": 1.25, "RPBE": 1.68, "range": "0.43 eV, 31% of their mean size (0.12 eV without RPBE)", "signs": "agree"}, "mean_of_all_copies_eV": {"rev-vdW-DF2": 1.25, "r²SCAN+rVV10": 1.35, "optB88-vdW": 1.23, "RPBE": 1.66}, "in_rev-vdW-DF2": {"copies_by_their_bonds": {"C to 1 Si and 2 Ti": 4}, "bonds_to_the_slab_Å": {"C–Si": "1.87", "C–Ti": "2.00 to 2.16"}, "to_the_nearest_other_copy_Å": "4.99", "mean_bader_charge_e": -1.43, "work_function_eV": 4.42, "largest_move_of_a_slab_atom_Å": 0.19, "the_last_copy's_wavenumbers_cm-1": "277 389 453 556 699 3016", "structure_Å": "C 9.58 1.67 0.79; H 9.79 1.32 1.81; C 7.31 6.12 0.79; H 7.52 5.77 1.81; C 1.48 6.80 0.79; H 1.31 7.18 1.81; C 3.75 2.35 0.79; H 3.59 2.73 1.81"}}, {"copies": 6, "per_nm²": 6.2, "each_further_copy_eV": {"rev-vdW-DF2": 1.56, "r²SCAN+rVV10": 1.65, "optB88-vdW": 1.55, "RPBE": 2.02, "range": "0.47 eV, 28% of their mean size (0.10 eV without RPBE)", "signs": "agree"}, "mean_of_all_copies_eV": {"rev-vdW-DF2": 1.35, "r²SCAN+rVV10": 1.45, "optB88-vdW": 1.34, "RPBE": 1.78}, "in_rev-vdW-DF2": {"copies_by_their_bonds": {"C to 1 Si and 2 Ti": 6}, "bonds_to_the_slab_Å": {"C–Si": "1.83 to 1.85", "C–Ti": "1.98 to 2.27"}, "to_the_nearest_other_copy_Å": "2.94 to 3.34", "mean_bader_charge_e": -1.44, "work_function_eV": 4.25, "largest_move_of_a_slab_atom_Å": 0.26, "the_last_copy's_wavenumbers_cm-1": "287 465 503 572 707 3026", "structure_Å": "C 3.58 2.42 0.74; H 3.36 2.74 1.77; C 7.27 6.17 0.86; H 7.51 5.85 1.88; C 6.52 0.84 0.83; H 6.61 0.66 1.90; C -0.99 4.92 0.76; H -1.04 5.17 1.83; C 9.64 1.59 0.75; H 9.70 1.29 1.80; C 1.56 6.82 0.81; H 1.39 7.06 1.86"}}, {"copies": 8, "per_nm²": 8.2, "each_further_copy_eV": {"rev-vdW-DF2": 1.68, "r²SCAN+rVV10": 1.77, "optB88-vdW": 1.67, "RPBE": 2.14, "range": "0.47 eV, 26% of their mean size (0.10 eV without RPBE)", "signs": "agree"}, "mean_of_all_copies_eV": {"rev-vdW-DF2": 1.43, "r²SCAN+rVV10": 1.53, "optB88-vdW": 1.42, "RPBE": 1.87}, "in_rev-vdW-DF2": {"copies_by_their_bonds": {"C to 1 Si and 2 Ti": 8}, "bonds_to_the_slab_Å": {"C–Si": "1.83 to 1.84", "C–Ti": "2.02 to 2.17"}, "to_the_nearest_other_copy_Å": "2.91 to 2.92", "mean_bader_charge_e": -1.43, "work_function_eV": 4.14, "largest_move_of_a_slab_atom_Å": 0.28, "the_last_copy's_wavenumbers_cm-1": "318 458 522 605 693 3030", "structure_Å": "C -0.94 4.87 0.81; H -1.01 5.09 1.89; C 4.32 5.28 0.81; H 4.48 5.09 1.88; C 1.33 0.42 0.81; H 1.26 0.64 1.89; C 9.63 1.59 0.79; H 9.72 1.31 1.84; C 1.43 6.88 0.78; H 1.25 7.13 1.84; C 6.60 0.84 0.81; H 6.75 0.64 1.88; C 3.70 2.43 0.78; H 3.52 2.68 1.84; C 7.35 6.03 0.79; H 7.44 5.76 1.84"}}, {"copies": 10, "per_nm²": 10.3, "each_further_copy_eV": {"rev-vdW-DF2": 1.74, "r²SCAN+rVV10": 1.9, "optB88-vdW": 1.78, "RPBE": 2.36, "range": "0.62 eV, 32% of their mean size (0.16 eV without RPBE)", "signs": "agree"}, "mean_of_all_copies_eV": {"rev-vdW-DF2": 1.49, "r²SCAN+rVV10": 1.6, "optB88-vdW": 1.49, "RPBE": 1.97}, "in_rev-vdW-DF2": {"copies_by_their_bonds": {"C to 2 Si and 2 Ti": 6, "C to 1 Si and 2 Ti": 4}, "bonds_to_the_slab_Å": {"C–Si": "1.82 to 2.03", "C–Ti": "1.91 to 2.60"}, "to_the_nearest_other_copy_Å": "2.77 to 3.00", "mean_bader_charge_e": -1.57, "work_function_eV": 4.18, "largest_move_of_a_slab_atom_Å": 0.57, "the_last_copy_is_bonded": "C to 2 Si and 2 Ti", "the_last_copy's_wavenumbers_cm-1": "454 507 655 798 861 2980", "structure_Å": "C -1.01 5.50 0.48; H -1.06 5.83 1.53; C 4.73 4.81 0.48; H 4.97 4.53 1.52; C 1.21 0.79 0.50; H 1.13 1.17 1.53; C 9.57 2.20 1.00; H 9.87 1.93 2.02; C 1.89 6.69 1.02; H 1.93 7.16 2.01; C 6.87 0.62 0.50; H 7.12 0.37 1.54; C 3.92 2.08 0.94; H 3.83 2.51 1.95; C 7.36 6.36 0.98; H 7.74 6.06 1.97; C 4.67 7.82 0.41; H 4.64 8.16 1.45; C 1.32 3.67 0.38; H 1.57 3.41 1.42"}}, {"copies": 12, "per_nm²": 12.3, "each_further_copy_eV": {"rev-vdW-DF2": 2.15, "r²SCAN+rVV10": 2.26, "optB88-vdW": 2.17, "RPBE": 2.79, "range": "0.64 eV, 27% of their mean size (0.11 eV without RPBE)", "signs": "agree"}, "mean_of_all_copies_eV": {"rev-vdW-DF2": 1.6, "r²SCAN+rVV10": 1.71, "optB88-vdW": 1.61, "RPBE": 2.1}, "in_rev-vdW-DF2": {"copies_by_their_bonds": {"C to 2 Si and 2 Ti": 8, "C to 1 Si and 2 Ti": 4}, "bonds_to_the_slab_Å": {"C–Si": "1.85 to 1.96", "C–Ti": "1.91 to 2.52"}, "to_the_nearest_other_copy_Å": "2.75 to 2.87", "mean_bader_charge_e": -1.62, "work_function_eV": 4.06, "largest_move_of_a_slab_atom_Å": 0.56, "the_last_copy_is_bonded": "C to 2 Si and 2 Ti", "the_last_copy's_wavenumbers_cm-1": "489 509 629 788 845 3004", "structure_Å": "C 1.30 3.58 0.39; H 1.58 3.25 1.40; C 9.62 2.02 1.03; H 9.99 1.77 2.03; C 4.06 2.18 1.03; H 4.07 2.62 2.03; C 4.60 7.85 0.39; H 4.50 8.27 1.40; C 7.35 6.46 1.03; H 7.72 6.22 2.03; C -1.09 5.27 0.38; H -1.16 5.66 1.40; C 6.85 0.48 0.38; H 7.12 0.19 1.40; C 1.78 6.62 1.03; H 1.80 7.07 2.03; C 4.57 4.92 0.38; H 4.85 4.63 1.41; C -0.97 8.02 0.39; H -0.70 7.70 1.40; C 1.19 0.82 0.38; H 1.11 1.22 1.40; C 6.87 3.41 0.39; H 6.77 3.82 1.40"}}], "denser_layers": "With 13 copies PET-MAD's relaxations left no such layer: two copies came within bonding distance (32 starts). DFT didn't try that count. So the last row is where the search ended, and a real layer may saturate before or after it.", "whether_the_methods_agree_on_further_copies": {"margin_eV": 0.05, "on_each_member's_sign": {"agree": 6, "disagree": 0}, "on_each_pair's_order": {"agree": 15, "disagree": 0}}, "run_times": ["a search for a fragment's layers with the learned potential PET-MAD (92 atoms): 863 s on 16 vCPUs (Intel Xeon).", "anneals by molecular dynamics, and relaxations with a learned potential, and not DFT, 6 runs (66 to 88 atoms): 79 to 112 s each on one shared H100.", "relaxations with a learned potential, and not DFT, 6 runs (66 to 88 atoms): 1 to 2 s each on one shared H100.", "rev-vdW-DF2 relaxation of a slab in our DFT code, 21 runs (64 to 88 atoms): 20 to 308 s each on 16 vCPUs (AMD EPYC, Intel Xeon).", "rev-vdW-DF2 single point on a slab in our DFT code, with a search for lower electronic states, 8 runs (64 to 88 atoms): 15 to 803 s each on 16 vCPUs (AMD EPYC, Intel Xeon).", "r²SCAN+rVV10 single point on a slab in our DFT code, with a search for lower electronic states, 7 runs (64 to 88 atoms): 92 to 310 s each on 16 vCPUs (AMD EPYC, Intel Xeon).", "optB88-vdW single point on a slab in our DFT code, with a search for lower electronic states, 7 runs (64 to 88 atoms): 28 to 108 s each on 16 vCPUs (AMD EPYC, Intel Xeon).", "RPBE single point on a slab in our DFT code, with a search for lower electronic states, 7 runs (64 to 88 atoms): 19 to 58 s each on 16 vCPUs (AMD EPYC, Intel Xeon).", "rev-vdW-DF2 force constants of an adsorbate by finite differences in our DFT code, 6 runs (66 to 88 atoms): 105 to 240 s each on 16 vCPUs (AMD EPYC, Intel Xeon)."]}